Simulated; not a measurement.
{"series": "The ions of YFₙ, in the gas", "what_changes": "the number of F ligands, n", "about": "These values are gathered from the members' own records, and the series may have further members that aren't given here. A pair of members is compared in the methods that have both. The methods disagree on it if two put it in opposite orders, each by more than any stated margin, and it's otherwise too close to tell if one is within that margin. Signs are counted likewise. A percentage is null where the mean size is within the margin. Agreement between methods doesn't show that they're right.", "quantities": [{"quantity": "the vertical ionisation energy, in eV", "methods_and_checks": ["Single points in PySCF, in a triple-zeta basis with diffuse functions (quadruple zeta for CCSD(T)), on ωB97X-D3(BJ) structures, with a shared spin–orbit shift and, unless the value is vertical, zero-point energy. A member may never have been made. The check that follows covers only the members that are marked as within it. On 24 measured vertical ionisation energies of transition metals' compounds (d⁰ and d¹⁰ halides and oxides, metallocenes and two carbonyls), ωB97M-V is off by a mean of 0.22 eV (2.3%), which passes the limit of 5% that was set beforehand, as do its trends."], "members": [{"member": "YF", "ωB97M-V": 6.68, "PBE0-D3(BJ)": 6.51, "r²SCAN-D4": 6.22, "B2GP-PLYP-D3(BJ)": 6.61, "CCSD(T)": 6.73}, {"member": "YF2", "ωB97M-V": 6.5, "PBE0-D3(BJ)": 6.62, "r²SCAN-D4": 6.52, "B2GP-PLYP-D3(BJ)": 6.6, "CCSD(T)": 6.58}, {"member": "YF3", "ωB97M-V": 13.46, "PBE0-D3(BJ)": 12.85, "r²SCAN-D4": 12.29, "B2GP-PLYP-D3(BJ)": 13.4, "CCSD(T)": 13.8}], "agreement": {"margin": 0.05, "all methods": {"on_each_member's_sign": {"agree": 3, "disagree": 0}, "on_each_pair's_order": {"agree": 2, "disagree": 1}}, "PBE0-D3(BJ) against ωB97M-V": {"on_each_member's_sign": {"agree": 3, "disagree": 0}, "on_each_pair's_order": {"agree": 2, "disagree": 1}, "mean_difference": -0.22, "mean_absolute_difference_as_percent_of_the_mean_size": 3.4, "mean_absolute_difference_in_changes_between_members_as_percent_of_their_mean_size": 10.5}, "r²SCAN-D4 against ωB97M-V": {"on_each_member's_sign": {"agree": 3, "disagree": 0}, "on_each_pair's_order": {"agree": 2, "disagree": 1}, "mean_difference": -0.537, "mean_absolute_difference_as_percent_of_the_mean_size": 6.2, "mean_absolute_difference_in_changes_between_members_as_percent_of_their_mean_size": 17.1}, "B2GP-PLYP-D3(BJ) against ωB97M-V": {"on_each_member's_sign": {"agree": 3, "disagree": 0}, "on_each_pair's_order": {"agree": 2, "disagree": 0, "too_close_to_tell": 1}, "mean_difference": -0.01, "mean_absolute_difference_as_percent_of_the_mean_size": 0.9, "mean_absolute_difference_in_changes_between_members_as_percent_of_their_mean_size": 2.4}, "CCSD(T) against ωB97M-V": {"on_each_member's_sign": {"agree": 3, "disagree": 0}, "on_each_pair's_order": {"agree": 3, "disagree": 0}, "mean_difference": 0.157, "mean_absolute_difference_as_percent_of_the_mean_size": 1.8, "mean_absolute_difference_in_changes_between_members_as_percent_of_their_mean_size": 4.2}}}, {"quantity": "the adiabatic ionisation energy, in eV", "methods_and_checks": ["Single points in PySCF, in a triple-zeta basis with diffuse functions (quadruple zeta for CCSD(T)), on ωB97X-D3(BJ) structures, with a shared spin–orbit shift and, unless the value is vertical, zero-point energy. A member may never have been made. Each ion has the lowest form that any start reached. Other isomers weren't searched for, and may lie lower. The check that follows covers only the members that are marked as within it. On 23 measured adiabatic ionisation energies of transition metals' compounds (small oxides, carbonyls, Cp compounds and three monofluorides), ωB97M-V is off by a mean of 0.22 eV (2.9%), which passes the limit of 5% that was set beforehand, as do its trends."], "members": [{"member": "YF", "note": "It's within the check.", "ωB97M-V": 6.66, "PBE0-D3(BJ)": 6.47, "r²SCAN-D4": 6.19, "B2GP-PLYP-D3(BJ)": 6.58, "CCSD(T)": 6.7}, {"member": "YF2", "note": "It's within the check.", "ωB97M-V": 6.41, "PBE0-D3(BJ)": 6.49, "r²SCAN-D4": 6.42, "B2GP-PLYP-D3(BJ)": 6.52, "CCSD(T)": 6.5}, {"member": "YF3", "note": "It's within the check.", "ωB97M-V": 12.32, "PBE0-D3(BJ)": 12.15, "r²SCAN-D4": 11.91, "B2GP-PLYP-D3(BJ)": 12.53, "CCSD(T)": 12.63}], "agreement": {"margin": 0.05, "all methods": {"on_each_member's_sign": {"agree": 3, "disagree": 0}, "on_each_pair's_order": {"agree": 2, "disagree": 1}}, "PBE0-D3(BJ) against ωB97M-V": {"on_each_member's_sign": {"agree": 3, "disagree": 0}, "on_each_pair's_order": {"agree": 2, "disagree": 0, "too_close_to_tell": 1}, "mean_difference": -0.0933, "mean_absolute_difference_as_percent_of_the_mean_size": 1.7, "mean_absolute_difference_in_changes_between_members_as_percent_of_their_mean_size": 4.6}, "r²SCAN-D4 against ωB97M-V": {"on_each_member's_sign": {"agree": 3, "disagree": 0}, "on_each_pair's_order": {"agree": 2, "disagree": 1}, "mean_difference": -0.29, "mean_absolute_difference_as_percent_of_the_mean_size": 3.5, "mean_absolute_difference_in_changes_between_members_as_percent_of_their_mean_size": 8.1}, "B2GP-PLYP-D3(BJ) against ωB97M-V": {"on_each_member's_sign": {"agree": 3, "disagree": 0}, "on_each_pair's_order": {"agree": 3, "disagree": 0}, "mean_difference": 0.08, "mean_absolute_difference_as_percent_of_the_mean_size": 1.6, "mean_absolute_difference_in_changes_between_members_as_percent_of_their_mean_size": 4.9}, "CCSD(T) against ωB97M-V": {"on_each_member's_sign": {"agree": 3, "disagree": 0}, "on_each_pair's_order": {"agree": 3, "disagree": 0}, "mean_difference": 0.147, "mean_absolute_difference_as_percent_of_the_mean_size": 1.7, "mean_absolute_difference_in_changes_between_members_as_percent_of_their_mean_size": 4.6}}}, {"quantity": "the adiabatic electron affinity, in eV", "methods_and_checks": ["Single points in PySCF, in a triple-zeta basis with diffuse functions (quadruple zeta for CCSD(T)), on ωB97X-D3(BJ) structures, with a shared spin–orbit shift and, unless the value is vertical, zero-point energy. A member may never have been made. Each ion has the lowest form that any start reached. Other isomers weren't searched for, and may lie lower. The check that follows covers only the members that are marked as within it. On 36 measured adiabatic electron affinities of transition metals' compounds (mostly oxides and carbonyls, with only two halides), ωB97M-V is off by a mean of 0.20 eV (9.8%), which passes the limit of 12% that was set beforehand, as do its trends."], "members": [{"member": "YF", "note": "YF⁻ holds its electron so weakly that more diffuse functions might bind it markedly more.", "ωB97M-V": 0.13, "PBE0-D3(BJ)": 0.45, "r²SCAN-D4": 0.71, "B2GP-PLYP-D3(BJ)": 0.11, "CCSD(T)": 0.25}, {"member": "YF2", "ωB97M-V": 1.19, "PBE0-D3(BJ)": 1.09, "r²SCAN-D4": 0.98, "B2GP-PLYP-D3(BJ)": 1.17, "CCSD(T)": 1.35}, {"member": "YF3", "ωB97M-V": 0.9, "PBE0-D3(BJ)": 1.06, "r²SCAN-D4": 1.06, "B2GP-PLYP-D3(BJ)": 1.04, "CCSD(T)": 1.06}], "agreement": {"margin": 0.05, "all methods": {"on_each_member's_sign": {"agree": 3, "disagree": 0}, "on_each_pair's_order": {"agree": 2, "disagree": 1}}, "PBE0-D3(BJ) against ωB97M-V": {"on_each_member's_sign": {"agree": 3, "disagree": 0}, "on_each_pair's_order": {"agree": 2, "disagree": 0, "too_close_to_tell": 1}, "mean_difference": 0.127, "mean_absolute_difference_as_percent_of_the_mean_size": 26.1, "mean_absolute_difference_in_changes_between_members_as_percent_of_their_mean_size": 39.6}, "r²SCAN-D4 against ωB97M-V": {"on_each_member's_sign": {"agree": 3, "disagree": 0}, "on_each_pair's_order": {"agree": 2, "disagree": 1}, "mean_difference": 0.177, "mean_absolute_difference_as_percent_of_the_mean_size": 42.8, "mean_absolute_difference_in_changes_between_members_as_percent_of_their_mean_size": 74.5}, "B2GP-PLYP-D3(BJ) against ωB97M-V": {"on_each_member's_sign": {"agree": 3, "disagree": 0}, "on_each_pair's_order": {"agree": 3, "disagree": 0}, "mean_difference": 0.0333, "mean_absolute_difference_as_percent_of_the_mean_size": 8.1, "mean_absolute_difference_in_changes_between_members_as_percent_of_their_mean_size": 15.1}, "CCSD(T) against ωB97M-V": {"on_each_member's_sign": {"agree": 3, "disagree": 0}, "on_each_pair's_order": {"agree": 3, "disagree": 0}, "mean_difference": 0.147, "mean_absolute_difference_as_percent_of_the_mean_size": 19.8, "mean_absolute_difference_in_changes_between_members_as_percent_of_their_mean_size": 3.8}}}, {"quantity": "the peak of the total cross section for ionisation by electrons, in Å²", "methods_and_checks": ["The binary-encounter-Bethe (BEB) model, on PySCF's Hartree–Fock orbitals with its threshold moved to DFT's ionisation energy, or on G₀W₀'s levels from ωB97X-D3(BJ). Both have core potentials beyond Ne. On 1 measured peak cross section of a transition metal's compound, BEB on Hartree–Fock's levels is off by 0.30 Å² (2.0%), but that is too few to judge."], "members": [{"member": "YF", "BEB on Hartree–Fock's levels": 6.46, "BEB on G₀W₀'s levels": 7.12}, {"member": "YF2", "BEB on Hartree–Fock's levels": 6.14, "BEB on G₀W₀'s levels": 7.14}, {"member": "YF3", "BEB on Hartree–Fock's levels": 6.59, "BEB on G₀W₀'s levels": 7.66}], "agreement": {"BEB on G₀W₀'s levels against BEB on Hartree–Fock's levels": {"on_each_member's_sign": {"agree": 3, "disagree": 0}, "on_each_pair's_order": {"agree": 2, "disagree": 1}, "mean_difference": 0.91, "mean_absolute_difference_as_percent_of_the_mean_size": 14.2, "mean_absolute_difference_in_changes_between_members_as_percent_of_their_mean_size": 91.1}}}, {"quantity": "the mean static electronic polarisability, in Å³", "methods_and_checks": ["ωB97M-V without its VV10 term, in PySCF, with all electrons in x2c-TZVPPall and diffuse functions. The polarisability is the electronic part alone, from the dipole in small static fields. The check that follows covers only the members that are marked as within it. On 16 measured polarisabilities (of hydrides, halides, three metallocenes and OsO4), ωB97M-V is off by a mean of 0.31 Å³ (3.6%), which passes the limit of 6% that was set beforehand, as do its trends."], "members": [{"member": "YF", "ωB97M-V": 17.5}, {"member": "YF2", "ωB97M-V": 14.4}, {"member": "YF3", "ωB97M-V": 4.56}]}]}